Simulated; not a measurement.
{"material": "amorphous Hf₀.₆Sc₀.₄O₁.₈ on 4H-SiC", "family": "amorphous insulators on GaN and silicon carbide", "design": {"channel": "4H-SiC", "host": "Hf", "guest": "Sc", "share": 0.4, "nitrogen": 0}, "what": "band alignment of amorphous Hf₀.₆Sc₀.₄O₁.₈ on 4H-SiC(0001)", "method": "The line-up is the mean of 10 stacks in r²SCAN, and the insulator's edges are the median of 6 vibrating cells in dielectric-dependent PBE0. All were quenched with the learned potential PET-MAD. The channel's edges are HSE06's, with spin–orbit coupling. The code is our DFT code, but for the channel's lattice and spin–orbit shift and the permittivity, which are VASP's. The interfaces are abrupt, with no interlayer. A stack has a gap if r²SCAN gives it over 0.3 eV at its one k-point. The others are averaged in, and the barriers are unsound if they are the majority. The optical permittivity is from r²SCAN in VASP.", "check_against_measurements": {"summary": "Barriers for holes were compared with 18 photoemission values from three groups, mostly of simple oxides on GaN. A change of insulator within one group's values was 0.63 eV off, against 1.03 eV for predicting no change, but among the metal oxides alone it was hardly better than predicting no change. Barriers for electrons failed the same check (1.6 eV off, no better than no change), and oxynitrides, the interface's own dipole and the other properties are unchecked.", "properties": {"barrier for holes": {"bar": "missed, with an error in a change of 0.63 eV, where 0.5 was allowed and predicting no change gives 1.03", "least_change_taken_as_resolved": "0.65 eV"}}, "failed": {"barrier for electrons": "an error in a change of 1.63 eV, against a bar of 0.50 and 1.60 for predicting no change"}}, "known_limit": "Against 12 measured cases on GaN and SiC, ten of this method's conduction edges were within about 0.8 eV, as often high as low. MgO's was about 3 eV too low, and that of an oxide of Al and Ti 1.5 eV too high. So a change in the barrier for electrons between insulators was no better than predicting none.", "caveats": ["By our own rule, a cell is partly crystallised if its cations' strongest Bragg peak is over half a perfect crystal's. Glassy ones have 0.15 to 0.4 of it, and some lie between.", "The hybrid's gaps of these glasses can miss those of real films by about 2 eV either way. Silica's is 9.9 eV against a measured 8.9 (Afanas'ev and Stesmans, 2000), and MgO's barriers on GaN are 2.3 eV for holes and 0.1 for electrons, against a measured 1.2 and 2.8 (Supardan and colleagues, 2019)."], "against_photoemission": "This very pair wasn't compared. In the check's HfO₂ on 4H-SiC, the insulator's conduction edge over the channel's valence edge is 0.23 eV above one group's measured value, and the barrier for holes is 0.57 eV above one group's measured value. This design may miss by another amount.", "percent_of_stacks_with_a_gap": 100.0, "channel_gap_ev": 3.137, "values": {"electron_barrier_ev": 0.652, "hole_barrier_ev": 2.286, "insulator_gap_ev": 6.074, "density_g_cm3": 7.008, "optical_permittivity": 4.088}, "standard_errors_of_sampling": {"electron_barrier_ev": 0.087, "hole_barrier_ev": 0.095, "insulator_gap_ev": 0.075, "density_g_cm3": 0.077, "optical_permittivity": 0.038}, "partly_crystallised_but_counted_with_the_rest": {"stacks": "1 of 10", "cells_of_the_glass": "0 of 6"}, "definitions": "The barrier for holes is the channel's valence edge less the insulator's, and that for electrons is the insulator's conduction edge less the channel's. By our own rule, the glass's valence edge passes over one filled level for every 20 anions, which in oxides usually puts it 0.2 to 0.7 eV under the highest, and with nitrogen can put it further. Its conduction edge passes over up to as many empty levels that are spread over fewer than ten atoms.", "run_times": ["r²SCAN and HSE06 on the channel's crystal in our DFT code (8 atoms): 8 s on 16 vCPUs (Intel Xeon).", "melt, quench and vibrations of the glass with PET-MAD, 6 runs (98 atoms): 1,134 to 1,281 s each on 4 vCPUs (Intel Xeon).", "r²SCAN relaxation of the glass in our DFT code, 6 runs (98 atoms): 154 to 332 s each on 16 vCPUs (AMD EPYC, Intel Xeon).", "levels of the glass in our DFT code, once with HSE06 and twice with dielectric-dependent PBE0, 6 runs (98 atoms): 350 to 711 s each on 16 vCPUs (AMD EPYC, Intel Xeon).", "melt and quench of the insulator on the channel with PET-MAD, 10 runs (278 atoms): 705 to 1,762 s each on 16 vCPUs (AMD EPYC, Intel Xeon).", "r²SCAN relaxation of the stack in our DFT code, 10 runs (374 atoms): 239 to 683 s each on 16 vCPUs (Intel Xeon)."]}